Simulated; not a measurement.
{"formula": "K2La2USe6", "space_group": "C2/m", "property": "effective masses", "method": {"name": "r²SCAN+rVV10 without spin–orbit coupling or phonons, as the bare bands' conductivity masses, averaged over each edge's carriers at 300 K", "program": "The DFT code and BoltzTraP2 26.3.1"}, "notes": ["A carrier's mass is the harmonic mean over directions.", "The distance to the next band is the least at one k-point, among the states within 0.1 eV of the edge.", "The masses are averaged over magnetic domains.", "The moments are held in their order, which a real crystal may have lost at 300 K. Another order, even of nearly the same energy, can halve or double a heavy mass.", "Values are capped at 50 mₑ. A heavier mass is only rough, and the interpolation's noise can make it far too light.", "In reality an actinide's 5f bands are much changed by spin–orbit coupling and by correlation, which are left out, so the figures for any edge that is made of them are only a rough guide.", "The remaining notes are on the crystal's structure and ground state.", "A partly filled 5f shell has several states in r²SCAN, and a calculation can end in one that is up to 0.1 eV per atom above the lowest, with another gap and another ranking of the magnetic orders.", "The ground state's moments on uranium are the spins alone, without the orbital moments that spin–orbit coupling brings. The real moments on uranium, and their order, may be quite different, or they may vanish.", "r²SCAN puts the filled 5f levels of uranium too high and the empty ones too low, so the real gap may be much wider than r²SCAN's.", "With spin–orbit coupling a gap in r²SCAN+rVV10 is usually too narrow, so it needn't be nearer the real one than the gap without.", "r²SCAN+rVV10 can choose the wrong magnetic order, or give one to a crystal that really has none."], "caution": "Some of these results are doubtful; see the notes after them.", "structure": {"cell": {"a": 7.546, "b": 12.969, "c": 7.988, "beta": 108.56}, "sites": [["K", "4g", 0, 0.1705, 0], ["La", "4h", 0, 0.3341, 0.5], ["U", "2c", 0, 0, 0.5], ["Se", "4i", 0.2437, 0, 0.2925], ["Se", "8j", 0.2287, 0.1603, 0.708]], "relaxed_in": "r²SCAN+rVV10", "starting_structure": "a calculated one from the Alexandria database"}, "values": {"electron_mass_mₑ": 47, "electron_masses_by_direction_mₑ": {"at 9° from a": 31, "along b": "over 50", "at 9° from the normal to the ab plane": "over 50"}, "electron_density_of_states_mass_mₑ": 12, "effective_density_of_conduction_states_at_300_K_per_cm3": 1.1e+21, "distance_to_the_next_conduction_band_of_its_spin_eV": 0.15, "hole_mass_mₑ": "over 50", "hole_masses_by_direction_mₑ": {"along b": 33, "along a": "over 50", "normal to the ab plane": "over 50"}, "hole_density_of_states_mass_mₑ": 18, "effective_density_of_valence_states_at_300_K_per_cm3": 1.9e+21, "distance_to_the_next_valence_band_of_its_spin_eV": 0.0}, "ground_state": {"method": "r²SCAN+rVV10", "program": "dft", "energy_above_hull_meV_per_atom": 49, "magnetic_order": "antiferromagnetic", "kind_of_order_is_decided_in_this_method": false}, "notes_on_the_results": {"notes": ["Electrons: 30.7 mₑ at 9° from a, 51 along b and 88 at 9° from the normal to the ab plane, with a harmonic mean of 47.2. Their density-of-states mass, with all bands and valleys, is 12.3 mₑ. At the edge's own wavevector, the next band of its spin lies 0.23 eV higher. Among the states within 0.1 eV of the edge, that vertical distance falls to about 0.15 eV.", "Holes: 33.0 mₑ along b, 52 along a and 230 normal to the ab plane, with a harmonic mean of 56. Their density-of-states mass, with all bands and valleys, is 18.1 mₑ. At the edge's own wavevector, the next band of its spin lies 0.02 eV lower. Among the states within 0.1 eV of the edge, that vertical distance falls to zero.", "The gap of these bands, 0.96 eV, is well under HSE06's, 2.59, so their edges may be other states than the real ones, or have other shapes.", "The magnetic cell is twice as large as the crystal's primitive cell. That folds the bands, so the next band can be the same one, brought from another wavevector.", "The remaining notes are on the crystal's structure and ground state.", "The magnetic order is undecided, since the lowest states are too close to rank with confidence.", "The gap depends on the order: in r²SCAN+rVV10 and on the same k-points, another state, with a net moment of 2.0 μB per formula unit, has a gap that is 0.09 eV narrower.", "In its magnetic order, a distortion strains the crystal by up to 0.2%, which is averaged out in the structure that is given.", "The ground state's band edges weren't searched for again with spin–orbit coupling, so its gap with that may be too wide."], "on_the_method": {"known_error": "We have no test on magnets or on bands as narrow as its electrons' and holes', whose masses depend strongly on the functional, and whose real carriers often hop as small polarons."}}, "run_times": {"this_property": ["r²SCAN+rVV10 single point with band energies, 5 runs (22 atoms, 64 k-points, spin-polarised): from 75 s (bands at 110 k-points) to 12 min (bands at 320 k-points) on 16 vCPUs, summing to 22 min.", "BoltzTraP2, band interpolation and Boltzmann transport (22 atoms, 10 bands, 113 irreducible k-points): 4 s on 4 vCPUs (AMD EPYC).", "Together these used 5.8 vCPU-hours."]}}